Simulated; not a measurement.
{"material": "In(101) on B-ended ReB₂(0001) (rhenium diboride structure)", "family": "metal films on borides", "design": {"metal": "In(101)", "substrate": "ReB2(0001):B"}, "interface": "In(101) on B-ended ReB₂(0001) (rhenium diboride structure)", "metal_structure": "body-centred tetragonal", "model": "A clean film on a clean face, at 0 K. It is strained to a common cell with at least six of its atoms to a layer, and never to a smaller one or a multiple of that, even where the two lattices match, so it usually meets the face at many different sites. The work of adhesion is the work to part them, or twice the metal's surface energy if that is less. The contact angle follows from it by the Young–Dupré equation.", "method": "r²SCAN+rVV10 with PAW at 450 eV, in the DFT code. The learned potential PET-MAD searched for the face's reconstruction and the film's placing, and DFT relaxed the lowest that it found, with the ceramic's lower half held and the film's outer layers rigid. There is no dipole correction. Each material's crystal and surface energy, and an insulator's band edges, were calculated once beforehand, and aren't among this design's timed runs.", "check_against_measurements": {"summary": "The work of adhesion was compared with published wetting, mostly read at second hand (Samsonov 1973, Passerone 2006 and 2007, and others). Nearly all is of liquid drops, whose works were divided by 0.78, the median ratio of the liquids' measured tensions to the calculated surface energies. On 18 pairs, changes were 1.21 J/m² off, against 1.36 for predicting none. All 18 were calculated to wet fully, though 13 were measured at over 90°, perhaps on oxidised faces. Each value is then twice the metal's surface energy, whatever the substrate. With one disputed pair, Cu on TiB₂, the method is no better than predicting no change. The height is unchecked. Those pairs are all on TiB₂, ZrB₂ and HfB₂, so the other borides are unchecked, as are films of Sb, Bi and compounds.", "properties": {"work of adhesion": {"bar": "missed, with an error in a change of 1.21 J/m² where at most 0.45 was allowed, and 55% of signs right where 80% were needed", "least_change_taken_as_resolved": "1.3 J/m²"}}}, "warnings": ["This face's ending names its highest atoms, or an ionic crystal's highest cation, which needn't make up its whole outer plane."], "work_of_adhesion_J_per_m2": 1.03, "work_to_part_J_per_m2": 1.23, "work_to_part_before_sides_relax_J_per_m2": 1.31, "work_to_part_by_PET_MAD_J_per_m2": 0.7, "given_back_as_sides_relax_J_per_m2": {"film": 0.08, "ceramic": 0.01}, "contact_angle_degrees": 0, "metal_surface_energy_J_per_m2": 0.52, "ceramic_surface_energy_mean_of_both_faces_J_per_m2": 4.27, "first_layer_above_highest_ceramic_atom_angstrom": 2.43, "first_layer_to_nearest_ceramic_atom": {"In–Re": {"least_angstrom": 4.18, "mean_angstrom": 4.33, "film_atoms": 7, "film_atoms_near_the_least": 6, "near_means_within_angstrom": 0.35}, "In–B": {"least_angstrom": 2.54, "mean_angstrom": 2.61, "film_atoms": 7, "film_atoms_near_the_least": 7, "near_means_within_angstrom": 0.35}}, "in_the_top_angstrom_of_a_cell_of_the_bare_face": "2 B", "area_angstrom2": 65.4, "film_principal_strains": [0.0176, -0.0331], "angle_as_laid_between_film_shortest_in_plane_bond_and_face_shortest_repeat_degrees": 19.1, "k_mesh": [4, 4, 1], "crystals": ["ReB₂ is indexed in P63/mmc, with a = 2.897 Å, c = 7.457 Å, as DFT relaxed it. It started from the Crystallography Open Database's entry 2310090, which PET-MAD relaxed first."], "structure_relaxed_by_PET_MAD": {"cell_angstrom": [[-4.346, 7.527, 0.0], [-8.692, 0.0, 0.0], [0.0, 0.0, 34.602]], "elements": ["Re", "Re", "Re", "Re", "Re", "Re", "Re", "Re", "Re", "B", "B", "B", "B", "B", "B", "B", "B", "B", "B", "B", "B", "B", "B", "B", "B", "B", "B", "Re", "Re", "Re", "Re", "Re", "Re", "Re", "Re", "Re", "B", "B", "B", "B", "B", "B", "B", "B", "B", "B", "B", "B", "B", "B", "B", "B", "B", "B", "Re", "Re", "Re", "Re", "Re", "Re", "Re", "Re", "Re", "B", "B", "B", "B", "B", "B", "B", "B", "B", "B", "B", "B", "B", "B", "B", "B", "B", "B", "Re", "Re", "Re", "Re", "Re", "Re", "Re", "Re", "Re", "B", "B", "B", "B", "B", "B", "B", "B", "B", "B", "B", "B", "B", "B", "B", "B", "B", "B", "In", "In", "In", "In", "In", "In", "In", "In", "In", "In", "In", "In", "In", "In", "In", "In", "In", "In", "In", "In", "In", "In", "In", "In", "In", "In", "In", "In"], "positions_angstrom": [[-1.449, 0.836, 5.5], [-4.346, 0.836, 5.5], [-7.243, 0.836, 5.5], [-2.897, 3.346, 5.5], [-5.795, 3.346, 5.5], [-8.692, 3.346, 5.5], [-4.346, 5.855, 5.5], [-7.243, 5.855, 5.5], [-10.14, 5.855, 5.5], [-2.897, 1.673, 6.897], [-5.794, 1.673, 6.897], [-8.692, 1.673, 6.897], [-4.346, 4.182, 6.897], [-7.243, 4.182, 6.897], [-10.14, 4.182, 6.897], [-5.794, 6.691, 6.897], [-8.692, 6.691, 6.897], [-11.589, 6.691, 6.897], [-1.449, 0.836, 7.626], [-4.346, 0.836, 7.626], [-7.243, 0.836, 7.626], [-2.897, 3.346, 7.626], [-5.795, 3.346, 7.626], [-8.692, 3.346, 7.626], [-4.346, 5.855, 7.626], [-7.243, 5.855, 7.626], [-10.14, 5.855, 7.626], [-2.897, 1.673, 9.138], [-5.794, 1.673, 9.138], [-8.692, 1.673, 9.138], [-4.346, 4.182, 9.138], [-7.243, 4.182, 9.138], [-10.14, 4.182, 9.138], [-5.794, 6.691, 9.138], [-8.692, 6.691, 9.138], [-11.589, 6.691, 9.138], [-1.449, 0.836, 10.646], [-4.346, 0.836, 10.646], [-7.243, 0.836, 10.646], [-2.897, 3.346, 10.646], [-5.794, 3.346, 10.646], [-8.692, 3.346, 10.646], [-4.346, 5.855, 10.646], [-7.243, 5.855, 10.646], [-10.14, 5.855, 10.646], [-2.897, 1.673, 11.371], [-5.794, 1.673, 11.371], [-8.692, 1.673, 11.371], [-4.346, 4.182, 11.371], [-7.243, 4.182, 11.371], [-10.14, 4.182, 11.371], [-5.794, 6.691, 11.371], [-8.692, 6.691, 11.371], [-11.589, 6.691, 11.371], [-1.447, 0.835, 12.888], [-4.344, 0.836, 12.889], [-7.241, 0.835, 12.889], [-2.896, 3.345, 12.891], [-5.792, 3.345, 12.889], [-8.691, 3.345, 12.888], [-4.344, 5.854, 12.891], [-7.242, 5.854, 12.888], [-10.139, 5.854, 12.891], [-2.896, 1.67, 14.389], [-5.792, 1.671, 14.386], [-8.691, 1.669, 14.384], [-4.345, 4.181, 14.391], [-7.243, 4.181, 14.384], [-10.14, 4.18, 14.389], [-5.794, 6.689, 14.389], [-8.691, 6.69, 14.389], [-11.588, 6.689, 14.391], [-1.45, 0.832, 15.093], [-4.342, 0.833, 15.093], [-7.24, 0.834, 15.093], [-2.896, 3.341, 15.099], [-5.794, 3.344, 15.093], [-8.69, 3.342, 15.091], [-4.346, 5.854, 15.1], [-7.243, 5.856, 15.094], [-10.137, 5.852, 15.099], [-2.893, 1.668, 16.6], [-5.785, 1.678, 16.596], [-8.686, 1.663, 16.592], [-4.348, 4.184, 16.605], [-7.249, 4.184, 16.592], [-10.139, 4.172, 16.601], [-5.795, 6.688, 16.6], [-8.69, 6.69, 16.6], [-11.581, 6.69, 16.605], [-2.896, -0.004, 18.418], [-5.794, -0.006, 18.338], [-8.691, 0.004, 18.31], [-4.349, 2.501, 18.318], [-7.241, 2.504, 18.28], [-10.134, 2.507, 18.332], [-5.791, 5.011, 18.327], [-8.682, 5.01, 18.308], [-11.586, 5.013, 18.291], [-4.341, 0.827, 18.238], [-7.24, 0.834, 18.245], [-1.452, 0.834, 18.242], [-5.795, 3.34, 18.252], [-8.683, 3.338, 18.243], [-2.893, 3.339, 18.267], [-7.236, 5.853, 18.247], [-10.134, 5.848, 18.27], [-4.344, 5.854, 18.272], [-10.169, 6.546, 20.814], [-12.596, 8.61, 20.717], [-15.229, 10.745, 20.789], [-15.804, 7.564, 20.93], [-17.689, 13.03, 20.807], [-18.308, 9.868, 20.747], [-12.192, 11.864, 20.701], [-14.444, 12.196, 23.62], [-12.594, 6.804, 23.705], [-15.063, 8.961, 23.689], [-20.065, 13.242, 23.699], [-17.553, 11.128, 23.675], [-18.199, 7.925, 23.693], [-11.984, 10.04, 23.647], [-13.343, 13.474, 26.403], [-11.481, 8.098, 26.403], [-13.964, 10.248, 26.403], [-14.585, 7.022, 26.403], [-16.447, 12.399, 26.403], [-17.068, 9.173, 26.403], [-19.552, 11.324, 26.403], [-15.326, 13.694, 29.102], [-13.464, 8.317, 29.102], [-15.947, 10.468, 29.102], [-16.568, 7.242, 29.102], [-18.431, 12.618, 29.102], [-19.051, 9.392, 29.102], [-12.843, 11.543, 29.102]]}, "structure_relaxed_by_DFT": {"cell_angstrom": [[-4.346, 7.527, 0.0], [-8.692, 0.0, 0.0], [0.0, 0.0, 34.602]], "elements": ["Re", "Re", "Re", "Re", "Re", "Re", "Re", "Re", "Re", "B", "B", "B", "B", "B", "B", "B", "B", "B", "B", "B", "B", "B", "B", "B", "B", "B", "B", "Re", "Re", "Re", "Re", "Re", "Re", "Re", "Re", "Re", "B", "B", "B", "B", "B", "B", "B", "B", "B", "B", "B", "B", "B", "B", "B", "B", "B", "B", "Re", "Re", "Re", "Re", "Re", "Re", "Re", "Re", "Re", "B", "B", "B", "B", "B", "B", "B", "B", "B", "B", "B", "B", "B", "B", "B", "B", "B", "B", "Re", "Re", "Re", "Re", "Re", "Re", "Re", "Re", "Re", "B", "B", "B", "B", "B", "B", "B", "B", "B", "B", "B", "B", "B", "B", "B", "B", "B", "B", "In", "In", "In", "In", "In", "In", "In", "In", "In", "In", "In", "In", "In", "In", "In", "In", "In", "In", "In", "In", "In", "In", "In", "In", "In", "In", "In", "In"], "positions_angstrom": [[-1.449, 0.836, 5.5], [-4.346, 0.836, 5.5], [-7.243, 0.836, 5.5], [-2.897, 3.346, 5.5], [-5.795, 3.346, 5.5], [-8.692, 3.346, 5.5], [-4.346, 5.855, 5.5], [-7.243, 5.855, 5.5], [-10.14, 5.855, 5.5], [-2.897, 1.673, 6.897], [-5.794, 1.673, 6.897], [-8.692, 1.673, 6.897], [-4.346, 4.182, 6.897], [-7.243, 4.182, 6.897], [-10.14, 4.182, 6.897], [-5.794, 6.691, 6.897], [-8.692, 6.691, 6.897], [-11.589, 6.691, 6.897], [-1.449, 0.836, 7.626], [-4.346, 0.836, 7.626], [-7.243, 0.836, 7.626], [-2.897, 3.346, 7.626], [-5.795, 3.346, 7.626], [-8.692, 3.346, 7.626], [-4.346, 5.855, 7.626], [-7.243, 5.855, 7.626], [-10.14, 5.855, 7.626], [-2.897, 1.673, 9.138], [-5.794, 1.673, 9.138], [-8.692, 1.673, 9.138], [-4.346, 4.182, 9.138], [-7.243, 4.182, 9.138], [-10.14, 4.182, 9.138], [-5.794, 6.691, 9.138], [-8.692, 6.691, 9.138], [-11.589, 6.691, 9.138], [-1.449, 0.836, 10.646], [-4.346, 0.836, 10.646], [-7.243, 0.836, 10.646], [-2.897, 3.346, 10.646], [-5.794, 3.346, 10.646], [-8.692, 3.346, 10.646], [-4.346, 5.855, 10.646], [-7.243, 5.855, 10.646], [-10.14, 5.855, 10.646], [-2.897, 1.673, 11.371], [-5.794, 1.673, 11.371], [-8.692, 1.673, 11.371], [-4.346, 4.182, 11.371], [-7.243, 4.182, 11.371], [-10.14, 4.182, 11.371], [-5.794, 6.691, 11.371], [-8.692, 6.691, 11.371], [-11.589, 6.691, 11.371], [-1.449, 0.836, 12.867], [-4.346, 0.837, 12.868], [-7.243, 0.836, 12.867], [-2.898, 3.346, 12.868], [-5.793, 3.347, 12.867], [-8.693, 3.346, 12.866], [-4.346, 5.855, 12.868], [-7.244, 5.856, 12.867], [-10.142, 5.855, 12.868], [-2.898, 1.673, 14.379], [-5.793, 1.674, 14.374], [-8.692, 1.671, 14.37], [-4.346, 4.184, 14.38], [-7.244, 4.184, 14.369], [-10.142, 4.182, 14.377], [-5.795, 6.691, 14.378], [-8.693, 6.692, 14.379], [-11.589, 6.69, 14.38], [-1.449, 0.836, 15.066], [-4.345, 0.837, 15.068], [-7.242, 0.836, 15.066], [-2.897, 3.345, 15.072], [-5.795, 3.348, 15.065], [-8.692, 3.345, 15.062], [-4.347, 5.856, 15.071], [-7.243, 5.856, 15.066], [-10.139, 5.855, 15.071], [-2.896, 1.672, 16.587], [-5.792, 1.681, 16.578], [-8.691, 1.67, 16.57], [-4.351, 4.186, 16.587], [-7.25, 4.184, 16.568], [-10.139, 4.176, 16.582], [-5.799, 6.692, 16.585], [-8.693, 6.693, 16.588], [-11.585, 6.693, 16.588], [-2.898, 0.002, 18.311], [-5.793, 0.004, 18.243], [-8.694, 0.009, 18.255], [-4.353, 2.509, 18.262], [-7.247, 2.512, 18.237], [-10.138, 2.508, 18.248], [-5.8, 5.019, 18.246], [-8.687, 5.015, 18.256], [-11.589, 5.019, 18.24], [-4.346, 0.838, 18.188], [-7.246, 0.843, 18.199], [-1.449, 0.836, 18.186], [-5.8, 3.347, 18.207], [-8.688, 3.344, 18.192], [-2.897, 3.349, 18.209], [-7.243, 5.852, 18.191], [-10.14, 5.853, 18.216], [-4.347, 5.858, 18.215], [-10.157, 6.575, 20.73], [-12.506, 8.644, 20.713], [-15.161, 10.676, 20.714], [-15.798, 7.538, 20.844], [-17.608, 13.097, 20.742], [-18.197, 9.935, 20.74], [-12.164, 11.932, 20.702], [-14.573, 12.191, 23.516], [-12.753, 6.801, 23.697], [-15.254, 8.946, 23.679], [-20.182, 13.225, 23.689], [-17.698, 11.127, 23.66], [-18.348, 7.887, 23.668], [-12.143, 10.009, 23.656], [-13.301, 13.464, 26.362], [-11.439, 8.087, 26.362], [-13.922, 10.238, 26.362], [-14.543, 7.012, 26.362], [-16.406, 12.389, 26.362], [-17.026, 9.163, 26.362], [-19.51, 11.313, 26.362], [-15.285, 13.683, 29.061], [-13.422, 8.307, 29.061], [-15.905, 10.457, 29.061], [-16.526, 7.231, 29.061], [-18.389, 12.608, 29.061], [-19.01, 9.382, 29.061], [-12.801, 11.532, 29.061]]}, "work_of_adhesion_is_capped": "The calculated work to part is larger than the metal's own work of cohesion, so the work of adhesion is the latter. The work to part is the interface's, and a margin of under about 0.1 J/m² doesn't settle which would break first.", "run_times": ["search of a film's placings with PET-MAD (136 atoms): 67 s on 16 vCPUs (AMD EPYC).", "r²SCAN+rVV10 relaxation of a slab, 5 runs (28 to 136 atoms): 48 to 449 s each on 16 vCPUs (AMD EPYC, Intel Xeon)."]}